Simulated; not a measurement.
{"material": "MoP on ZnO(10-10)", "family": "contacts to zinc oxide and gallium oxide", "design": {"semiconductor": "ZnO", "face": "(10-10)", "contact": "MoP"}, "name": "MoP on ZnO(10-10)", "semiconductor": "ZnO", "semiconductor_face": "(10-10)", "contact": "MoP", "contact_structure": "relaxed from COD 1539074", "contact_space_group": "P-6m2", "spin": "none, so any magnetic order is left out", "terminating_element": null, "segregated_element": null, "method": "Periodic cells of alternating semiconductor and contact, each with two interfaces and its own orientation of the contact, which takes the strain. The learned potential PET-MAD chose each cell's endings and arrangement. Our DFT code then relaxed all but the semiconductor's middle in r²SCAN (PAW, 480 eV). A barrier joins r²SCAN's Fermi level to the bulk's HSE06 band edges through the electrostatic potential in that middle, with spin–orbit coupling in the valence edge. It and the interface energy are means of the cell's two interfaces. The interface energy is against the bulk semiconductor and the strained contact, whose strain energy is the learned potential's, at the chemical potentials given, which are in the middle of any range that is left free, and against the pure element for any added atoms. That with no reservoir has each cell at the potentials that favour it least, of those that the two crystals allow. A relaxation has settled once its forces are under 0.12 eV/Å and the next step promises under 0.03 eV, or once they are under 0.35 eV/Å and two steps have gained under 0.03 eV.", "check_against_measurements": {"summary": "This method failed its comparison with measurements on such contacts. Against published electron barriers of 28 contacts on ZnO and β-Ga₂O₃, it was 0.57 eV off (root mean square), and 0.28 eV too low on average. The difference between two contacts was 0.75 eV off, which is worse than the 0.25 eV of predicting none, as it makes barriers vary with the metal far more than measured ones do. Compounds and interface energies are unchecked. That comparison came before the search was made to favour stoichiometric faces, and a rerun of most of its cases was still worse than predicting none. The calculated gaps of ZnO and β-Ga₂O₃ are only 2.50 and 4.19 eV, against a measured 3.35 (as quoted in Allen's thesis, University of Canterbury, 2008) and 4.88 (as quoted by Mock et al., Physical Review B 96, 245205, 2017), so hole barriers are probably too low. So these values are this method's, and aren't known to be a real contact's.", "properties": {}}, "notes": ["every interface is clean and at 0 K; the search lets the outer 3 to 4 Å of each crystal mix, which for a reactive metal can take up most or all of the contact, as that may be only 11 Å thick", "the search is short and can miss the lowest arrangement, and the barriers have no image lowering or band bending", "the k-mesh is shifted to leave out the zone's centre, so states at a band's very edge aren't sampled; a negative barrier means that the Fermi level lies in the band, and its size is rough", "VASP supplied the band edges' small steps from the k-mesh to the true extrema, and the spin–orbit shift", "in choosing the cells, any more or less O than a stoichiometric face has was priced at whichever end of the semiconductor's range of chemical potentials favours it least"], "caution": "Some of these results are doubtful; see the notes after them.", "electron_barrier_eV": -0.15, "hole_barrier_eV": 2.65, "hse06_band_gap_eV": 2.5, "interface_energy_J_per_m2": 1.67, "interface_energy_with_no_reservoir_J_per_m2": 2.11, "values_are": "means over the cells", "cells_without_a_result": 0, "barrier_standard_error_eV": 0.14, "barrier_standard_error_is": "from the 0.27 eV by which such a contact's cells usually scatter", "chemical_potentials_against_the_elements_eV": {"Zn": -1.64, "O": -1.64, "Mo": -0.71, "P": -0.71}, "cells": [{"contact_face": "(0001)", "contact_strains_percent": [0.1, -6.7], "area_angstrom2": 33.8, "formula": "Mo16O36P20Zn36", "electron_barrier_eV": -0.33, "hole_barrier_eV": 2.83, "interface_energy_J_per_m2": 1.51, "k_mesh": [6, 6, 1], "largest_force_eV_per_angstrom": 0.068, "relaxation_settled": true, "thickest_mixed_layer_angstrom": 0.0, "contact_atoms": 36, "contact_atoms_over_3.6_angstrom_from_the_semiconductors": 24, "structure_from_the_learned_potential": {"lattice_angstrom": [[3.239, 5.226, 0.0], [-3.239, 5.226, 0.0], [0.01, -2.602, 40.454]], "species": ["P", "P", "P", "P", "Mo", "Mo", "Mo", "Mo", "P", "P", "P", "P", "O", "O", "Zn", "Zn", "Zn", "Zn", "O", "O", "O", "O", "Zn", "Zn", "Zn", "Zn", "O", "O", "O", "O", "Zn", "Zn", "Zn", "O", "Zn", "O", "Zn", "O", "Zn", "O", "Zn", "O", "Zn", "O", "Zn", "O", "Zn", "O", "Zn", "O", "Zn", "O", "Zn", "O", "Zn", "O", "Zn", "O", "Zn", "O", "Zn", "O", "Zn", "O", "Zn", "Zn", "O", "O", "O", "O", "Zn", "Zn", "Zn", "Zn", "O", "O", "O", "O", "Zn", "Zn", "Zn", "Zn", "O", "O", "P", "P", "P", "P", "Mo", "Mo", "Mo", "Mo", "P", "P", "P", "P", "Mo", "Mo", "Mo", "Mo", "P", "P", "P", "P", "Mo", "Mo", "Mo", "Mo"], "cartesian_positions_angstrom": [[-0.005, 2.927, -16.977], [-0.005, 8.153, -16.977], [-1.624, 5.554, -16.969], [1.615, 5.554, -16.969], [-1.623, 7.31, -15.337], [1.615, 7.31, -15.337], [-0.004, 4.704, -15.306], [-0.004, 9.93, -15.306], [-1.626, 5.54, -13.784], [1.613, 5.54, -13.784], [-0.004, 2.961, -13.687], [-0.004, 8.186, -13.687], [1.615, 5.748, -12.188], [-1.623, 5.748, -12.188], [-1.622, 7.797, -12.033], [1.616, 7.797, -12.033], [-1.62, 5.105, -10.245], [1.618, 5.105, -10.245], [1.618, 3.138, -10.222], [-1.621, 3.138, -10.222], [-0.001, 5.761, -9.389], [-0.001, 0.536, -9.389], [-0.002, 7.728, -9.261], [-0.002, 2.502, -9.261], [-0.001, 10.401, -7.446], [-0.001, 5.176, -7.446], [-0.0, 8.424, -7.465], [-0.0, 3.199, -7.465], [-1.62, 5.828, -6.564], [1.618, 5.828, -6.564], [-1.62, 7.804, -6.504], [1.619, 7.804, -6.504], [1.619, 5.228, -4.649], [1.62, 3.249, -4.681], [-1.62, 5.228, -4.649], [-1.619, 3.249, -4.681], [0.0, 2.62, -3.74], [0.0, 0.64, -3.74], [0.0, 7.846, -3.74], [0.0, 5.866, -3.74], [0.0, 0.008, -1.87], [0.0, 8.479, -1.87], [0.0, 5.233, -1.87], [0.0, 3.253, -1.87], [1.619, 2.62, -0.935], [-1.619, 5.866, -0.935], [-1.619, 2.62, -0.935], [1.619, 5.866, -0.935], [-1.619, 5.233, 0.935], [-1.619, 3.253, 0.935], [1.619, 5.233, 0.935], [1.619, 3.253, 0.935], [0.0, 7.846, 1.87], [0.0, 5.866, 1.87], [0.0, 2.62, 1.87], [0.0, 0.64, 1.87], [0.0, 5.233, 3.74], [0.0, 3.253, 3.74], [0.0, 0.008, 3.74], [0.0, 8.479, 3.74], [-1.619, 2.618, 4.65], [1.619, 5.863, 4.68], [1.619, 2.618, 4.65], [-1.62, 5.863, 4.68], [1.62, 5.198, 6.504], [-1.619, 5.198, 6.504], [1.622, 3.221, 6.563], [-1.617, 3.221, 6.563], [0.0, 5.82, 7.465], [0.0, 0.595, 7.465], [0.002, 7.798, 7.447], [0.002, 2.572, 7.447], [0.002, 5.128, 9.261], [0.002, 10.354, 9.261], [0.004, 3.161, 9.388], [0.004, 8.387, 9.387], [1.62, 5.765, 10.222], [-1.618, 5.765, 10.222], [-1.616, 7.733, 10.246], [1.623, 7.733, 10.246], [1.633, 5.199, 12.034], [-1.606, 5.199, 12.034], [1.63, 3.15, 12.188], [-1.608, 3.15, 12.188], [0.007, 0.365, 13.69], [0.007, 5.59, 13.69], [1.624, 2.944, 13.785], [-1.615, 2.944, 13.785], [0.005, 7.334, 15.305], [0.005, 2.108, 15.305], [1.624, 4.711, 15.338], [-1.614, 4.711, 15.338], [1.625, 2.956, 16.971], [-1.614, 2.956, 16.971], [0.005, 5.555, 16.977], [0.005, 0.33, 16.977], [1.626, 4.726, 18.612], [0.006, 7.338, 18.592], [0.006, 2.112, 18.592], [-1.613, 4.726, 18.612], [0.006, 0.344, 20.227], [-1.614, 2.947, 20.227], [1.625, 2.947, 20.227], [0.006, 5.57, 20.227], [1.626, 4.723, 21.846], [0.006, 7.336, 21.865], [0.006, 2.111, 21.865], [-1.613, 4.723, 21.846]]}, "structure_relaxed_in_r2scan": {"lattice_angstrom": [[3.239, 5.226, 0.0], [-3.239, 5.226, 0.0], [0.009, -2.604, 40.435]], "species": ["P", "P", "P", "P", "Mo", "Mo", "Mo", "Mo", "P", "P", "P", "P", "O", "O", "Zn", "Zn", "Zn", "Zn", "O", "O", "O", "O", "Zn", "Zn", "Zn", "Zn", "O", "O", "O", "O", "Zn", "Zn", "Zn", "O", "Zn", "O", "Zn", "O", "Zn", "O", "Zn", "O", "Zn", "O", "Zn", "O", "Zn", "O", "Zn", "O", "Zn", "O", "Zn", "O", "Zn", "O", "Zn", "O", "Zn", "O", "Zn", "O", "Zn", "O", "Zn", "Zn", "O", "O", "O", "O", "Zn", "Zn", "Zn", "Zn", "O", "O", "O", "O", "Zn", "Zn", "Zn", "Zn", "O", "O", "P", "P", "P", "P", "Mo", "Mo", "Mo", "Mo", "P", "P", "P", "P", "Mo", "Mo", "Mo", "Mo", "P", "P", "P", "P", "Mo", "Mo", "Mo", "Mo"], "cartesian_positions_angstrom": [[-0.004, 2.934, -16.959], [-0.004, 8.16, -16.959], [-1.623, 5.572, -16.955], [1.616, 5.572, -16.955], [-1.623, 7.346, -15.346], [1.616, 7.346, -15.346], [-0.004, 4.731, -15.309], [-0.004, 9.956, -15.309], [-1.623, 5.566, -13.785], [1.615, 5.566, -13.785], [-0.004, 2.997, -13.697], [-0.004, 8.223, -13.697], [1.615, 5.752, -12.191], [-1.624, 5.752, -12.191], [-1.623, 7.81, -12.043], [1.616, 7.81, -12.043], [-1.621, 5.096, -10.282], [1.618, 5.096, -10.282], [1.618, 3.131, -10.215], [-1.621, 3.131, -10.215], [-0.002, 5.754, -9.398], [-0.002, 0.528, -9.398], [-0.002, 7.722, -9.268], [-0.002, 2.496, -9.268], [-0.001, 10.396, -7.47], [-0.001, 5.171, -7.47], [-0.001, 8.421, -7.458], [-0.001, 3.195, -7.458], [-1.62, 5.822, -6.567], [1.618, 5.822, -6.567], [-1.62, 7.801, -6.507], [1.619, 7.801, -6.507], [1.619, 5.228, -4.662], [1.619, 3.248, -4.674], [-1.619, 5.227, -4.662], [-1.62, 3.248, -4.674], [0.0, 2.62, -3.74], [0.0, 0.64, -3.74], [0.0, 7.846, -3.74], [0.0, 5.866, -3.74], [0.0, 0.008, -1.87], [0.0, 8.479, -1.87], [0.0, 5.233, -1.87], [0.0, 3.253, -1.87], [1.619, 2.62, -0.935], [-1.619, 5.866, -0.935], [-1.619, 2.62, -0.935], [1.619, 5.866, -0.935], [-1.619, 5.233, 0.935], [-1.619, 3.253, 0.935], [1.619, 5.233, 0.935], [1.619, 3.253, 0.935], [0.0, 7.846, 1.87], [0.0, 5.866, 1.87], [0.0, 2.62, 1.87], [0.0, 0.64, 1.87], [0.0, 5.233, 3.74], [0.0, 3.253, 3.74], [0.0, 0.008, 3.74], [0.0, 8.479, 3.74], [-1.619, 2.616, 4.663], [1.619, 5.862, 4.673], [1.62, 2.616, 4.663], [-1.619, 5.862, 4.673], [1.621, 5.194, 6.507], [-1.618, 5.193, 6.507], [1.621, 3.215, 6.566], [-1.618, 3.215, 6.566], [0.002, 5.815, 7.458], [0.002, 0.589, 7.458], [0.002, 7.791, 7.47], [0.002, 2.565, 7.47], [0.003, 5.119, 9.269], [0.003, 10.345, 9.269], [0.003, 3.151, 9.398], [0.003, 8.376, 9.398], [1.622, 5.755, 10.216], [-1.616, 5.755, 10.216], [-1.616, 7.72, 10.282], [1.622, 7.72, 10.282], [1.626, 5.208, 12.044], [-1.613, 5.208, 12.044], [1.626, 3.15, 12.192], [-1.613, 3.15, 12.192], [0.006, 0.394, 13.7], [0.006, 5.62, 13.7], [1.625, 2.963, 13.786], [-1.614, 2.963, 13.786], [0.006, 7.354, 15.312], [0.006, 2.129, 15.312], [1.626, 4.743, 15.349], [-1.613, 4.743, 15.349], [1.625, 2.969, 16.957], [-1.614, 2.969, 16.957], [0.006, 5.557, 16.962], [0.006, 0.332, 16.962], [1.625, 4.739, 18.597], [0.006, 7.349, 18.591], [0.006, 2.124, 18.591], [-1.614, 4.739, 18.597], [0.006, 0.331, 20.219], [-1.614, 2.935, 20.219], [1.625, 2.935, 20.219], [0.006, 5.556, 20.219], [1.625, 4.739, 21.84], [0.006, 7.349, 21.846], [0.006, 2.124, 21.846], [-1.614, 4.739, 21.84]]}}, {"contact_face": "(11-20)", "contact_strains_percent": [1.8, -6.7], "area_angstrom2": 33.8, "formula": "Mo16O36P16Zn36", "electron_barrier_eV": -0.02, "hole_barrier_eV": 2.52, "interface_energy_J_per_m2": 1.72, "k_mesh": [6, 6, 1], "largest_force_eV_per_angstrom": 0.043, "relaxation_settled": true, "thickest_mixed_layer_angstrom": 0.0, "contact_atoms": 32, "contact_atoms_over_3.6_angstrom_from_the_semiconductors": 20, "structure_from_the_learned_potential": {"lattice_angstrom": [[3.239, 5.226, 0.0], [-3.239, 5.226, 0.0], [3.244, 0.004, 39.099]], "species": ["P", "P", "Mo", "Mo", "Mo", "Mo", "P", "P", "Mo", "Mo", "P", "P", "O", "O", "Zn", "Zn", "O", "O", "Zn", "Zn", "O", "O", "Zn", "Zn", "O", "O", "Zn", "Zn", "O", "O", "Zn", "Zn", "Zn", "O", "Zn", "O", "Zn", "O", "Zn", "O", "Zn", "O", "Zn", "O", "Zn", "O", "Zn", "O", "Zn", "O", "Zn", "O", "Zn", "O", "Zn", "O", "Zn", "O", "Zn", "O", "Zn", "O", "Zn", "O", "Zn", "Zn", "O", "O", "Zn", "Zn", "O", "O", "Zn", "Zn", "O", "O", "Zn", "Zn", "O", "O", "Zn", "Zn", "O", "O", "P", "P", "Mo", "Mo", "P", "P", "Mo", "Mo", "Mo", "Mo", "P", "P", "Mo", "Mo", "P", "P", "Mo", "Mo", "P", "P"], "cartesian_positions_angstrom": [[-0.004, 3.324, -17.077], [-0.004, 8.549, -17.077], [-1.623, 5.098, -17.12], [1.616, 5.098, -17.12], [1.615, 7.726, -15.468], [-1.624, 7.726, -15.468], [-0.006, 5.91, -15.437], [-0.006, 0.684, -15.437], [-1.627, 5.126, -13.878], [1.612, 5.126, -13.878], [-0.008, 8.551, -13.713], [-0.008, 3.325, -13.713], [-1.626, 5.844, -12.093], [1.612, 5.844, -12.093], [-1.627, 7.771, -12.083], [1.612, 7.771, -12.083], [1.617, 3.186, -10.272], [-1.622, 3.186, -10.272], [1.617, 5.167, -10.247], [-1.621, 5.167, -10.247], [-0.002, 5.803, -9.345], [-0.002, 0.577, -9.345], [-0.003, 7.776, -9.304], [-0.003, 2.551, -9.304], [-0.001, 8.442, -7.478], [-0.001, 3.217, -7.478], [-0.002, 10.423, -7.443], [-0.002, 5.198, -7.443], [1.618, 5.842, -6.545], [-1.621, 5.842, -6.545], [1.619, 7.82, -6.522], [-1.62, 7.82, -6.522], [1.619, 5.229, -4.653], [1.62, 3.248, -4.681], [-1.62, 5.229, -4.653], [-1.619, 3.248, -4.681], [0.0, 2.62, -3.74], [0.0, 0.64, -3.74], [0.0, 7.846, -3.74], [0.0, 5.866, -3.74], [0.0, 0.008, -1.87], [0.0, 8.479, -1.87], [0.0, 5.233, -1.87], [0.0, 3.253, -1.87], [1.619, 2.62, -0.935], [-1.619, 5.866, -0.935], [-1.619, 2.62, -0.935], [1.619, 5.866, -0.935], [-1.619, 5.233, 0.935], [-1.619, 3.253, 0.935], [1.619, 5.233, 0.935], [1.619, 3.253, 0.935], [0.0, 7.846, 1.87], [0.0, 5.866, 1.87], [0.0, 2.62, 1.87], [0.0, 0.64, 1.87], [0.0, 5.233, 3.74], [0.0, 3.253, 3.74], [0.0, 0.008, 3.74], [0.0, 8.479, 3.74], [-1.619, 2.618, 4.654], [1.619, 5.862, 4.68], [1.619, 2.618, 4.654], [-1.62, 5.862, 4.68], [-1.62, 5.212, 6.522], [1.619, 5.212, 6.522], [-1.618, 3.234, 6.545], [1.621, 3.234, 6.545], [0.002, 7.818, 7.445], [0.002, 2.592, 7.445], [0.0, 5.837, 7.477], [0.0, 0.611, 7.477], [0.001, 5.173, 9.303], [0.001, 10.399, 9.303], [0.004, 3.2, 9.345], [0.003, 8.426, 9.345], [1.623, 7.792, 10.248], [-1.616, 7.792, 10.248], [1.62, 5.811, 10.271], [-1.619, 5.811, 10.271], [1.632, 5.171, 12.08], [-1.606, 5.171, 12.08], [-1.613, 3.242, 12.096], [1.626, 3.242, 12.096], [-0.001, 5.942, 13.715], [-0.001, 0.716, 13.715], [1.619, 7.74, 13.877], [-1.62, 7.74, 13.877], [-0.0, 3.298, 15.438], [-0.0, 8.524, 15.438], [1.621, 5.117, 15.466], [-1.618, 5.117, 15.466], [-1.616, 7.716, 17.12], [1.623, 7.716, 17.12], [0.001, 5.942, 17.076], [0.001, 0.716, 17.076], [-1.616, 5.101, 18.712], [1.622, 5.101, 18.712], [0.002, 8.546, 18.748], [0.002, 3.321, 18.748], [-1.617, 7.714, 20.386], [1.622, 7.714, 20.386], [0.001, 0.707, 20.353], [0.001, 5.933, 20.353]]}, "structure_relaxed_in_r2scan": {"lattice_angstrom": [[3.239, 5.226, 0.0], [-3.239, 5.226, 0.0], [3.246, -0.001, 39.144]], "species": ["P", "P", "Mo", "Mo", "Mo", "Mo", "P", "P", "Mo", "Mo", "P", "P", "O", "O", "Zn", "Zn", "O", "O", "Zn", "Zn", "O", "O", "Zn", "Zn", "O", "O", "Zn", "Zn", "O", "O", "Zn", "Zn", "Zn", "O", "Zn", "O", "Zn", "O", "Zn", "O", "Zn", "O", "Zn", "O", "Zn", "O", "Zn", "O", "Zn", "O", "Zn", "O", "Zn", "O", "Zn", "O", "Zn", "O", "Zn", "O", "Zn", "O", "Zn", "O", "Zn", "Zn", "O", "O", "Zn", "Zn", "O", "O", "Zn", "Zn", "O", "O", "Zn", "Zn", "O", "O", "Zn", "Zn", "O", "O", "P", "P", "Mo", "Mo", "P", "P", "Mo", "Mo", "Mo", "Mo", "P", "P", "Mo", "Mo", "P", "P", "Mo", "Mo", "P", "P"], "cartesian_positions_angstrom": [[-0.005, 3.309, -17.084], [-0.005, 8.534, -17.084], [-1.624, 5.095, -17.107], [1.614, 5.095, -17.107], [1.615, 7.711, -15.475], [-1.624, 7.711, -15.475], [-0.005, 5.892, -15.459], [-0.005, 0.666, -15.459], [-1.624, 5.182, -13.831], [1.614, 5.182, -13.831], [-0.005, 8.608, -13.754], [-0.005, 3.382, -13.754], [-1.624, 5.905, -12.045], [1.615, 5.905, -12.045], [-1.624, 7.839, -12.14], [1.615, 7.839, -12.14], [1.617, 3.215, -10.275], [-1.622, 3.215, -10.275], [1.617, 5.189, -10.247], [-1.622, 5.189, -10.247], [-0.003, 5.825, -9.318], [-0.003, 0.6, -9.318], [-0.003, 7.798, -9.335], [-0.003, 2.572, -9.335], [-0.001, 8.447, -7.473], [-0.001, 3.222, -7.473], [-0.001, 10.427, -7.453], [-0.001, 5.201, -7.453], [1.618, 5.843, -6.532], [-1.621, 5.843, -6.532], [1.618, 7.822, -6.535], [-1.621, 7.822, -6.535], [1.619, 5.225, -4.662], [1.619, 3.246, -4.673], [-1.619, 5.225, -4.662], [-1.62, 3.246, -4.673], [0.0, 2.62, -3.74], [0.0, 0.64, -3.74], [0.0, 7.846, -3.74], [0.0, 5.866, -3.74], [0.0, 0.008, -1.87], [0.0, 8.479, -1.87], [0.0, 5.233, -1.87], [0.0, 3.253, -1.87], [1.619, 2.62, -0.935], [-1.619, 5.866, -0.935], [-1.619, 2.62, -0.935], [1.619, 5.866, -0.935], [-1.619, 5.233, 0.935], [-1.619, 3.253, 0.935], [1.619, 5.233, 0.935], [1.619, 3.253, 0.935], [0.0, 7.846, 1.87], [0.0, 5.866, 1.87], [0.0, 2.62, 1.87], [0.0, 0.64, 1.87], [0.0, 5.233, 3.74], [0.0, 3.253, 3.74], [0.0, 0.008, 3.74], [0.0, 8.479, 3.74], [-1.619, 2.613, 4.661], [1.619, 5.86, 4.672], [1.619, 2.613, 4.661], [-1.619, 5.86, 4.672], [-1.619, 5.21, 6.533], [1.62, 5.21, 6.533], [-1.619, 3.232, 6.53], [1.62, 3.232, 6.53], [0.001, 7.816, 7.45], [0.001, 2.59, 7.45], [0.001, 5.836, 7.469], [0.001, 0.611, 7.469], [0.001, 5.188, 9.331], [0.001, 10.413, 9.331], [0.001, 3.215, 9.314], [0.001, 8.441, 9.314], [1.621, 7.804, 10.242], [-1.618, 7.804, 10.242], [1.621, 5.83, 10.269], [-1.618, 5.83, 10.269], [1.621, 5.229, 12.135], [-1.618, 5.229, 12.135], [-1.617, 3.294, 12.04], [1.622, 3.294, 12.04], [0.002, 5.996, 13.748], [0.002, 0.77, 13.748], [1.621, 7.795, 13.825], [-1.617, 7.795, 13.825], [0.002, 3.28, 15.453], [0.002, 8.505, 15.453], [1.621, 5.099, 15.469], [-1.618, 5.099, 15.469], [-1.617, 7.708, 17.1], [1.621, 7.708, 17.1], [0.002, 5.922, 17.077], [0.002, 0.696, 17.077], [-1.617, 5.097, 18.729], [1.621, 5.097, 18.729], [0.002, 8.544, 18.748], [0.002, 3.319, 18.748], [-1.617, 7.709, 20.408], [1.622, 7.709, 20.408], [0.002, 0.706, 20.389], [0.002, 5.931, 20.389]]}}, {"contact_face": "(0001)", "contact_strains_percent": [0.1, -6.7], "area_angstrom2": 33.8, "formula": "Mo16O36P20Zn36", "electron_barrier_eV": -0.34, "hole_barrier_eV": 2.84, "interface_energy_J_per_m2": 1.54, "k_mesh": [6, 6, 1], "largest_force_eV_per_angstrom": 0.086, "relaxation_settled": true, "thickest_mixed_layer_angstrom": 0.0, "contact_atoms": 36, "contact_atoms_over_3.6_angstrom_from_the_semiconductors": 20, "structure_from_the_learned_potential": {"lattice_angstrom": [[3.239, 5.226, 0.0], [-3.239, 5.226, 0.0], [0.006, -2.61, 40.476]], "species": ["P", "P", "P", "P", "Mo", "Mo", "Mo", "Mo", "P", "P", "P", "P", "O", "O", "Zn", "Zn", "Zn", "Zn", "O", "O", "O", "O", "Zn", "Zn", "Zn", "Zn", "O", "O", "O", "O", "Zn", "Zn", "Zn", "O", "Zn", "O", "Zn", "O", "Zn", "O", "Zn", "O", "Zn", "O", "Zn", "O", "Zn", "O", "Zn", "O", "Zn", "O", "Zn", "O", "Zn", "O", "Zn", "O", "Zn", "O", "Zn", "O", "Zn", "O", "Zn", "Zn", "O", "O", "O", "O", "Zn", "Zn", "Zn", "Zn", "O", "O", "O", "O", "Zn", "Zn", "Zn", "Zn", "O", "O", "P", "P", "P", "P", "Mo", "Mo", "Mo", "Mo", "P", "P", "P", "P", "Mo", "Mo", "Mo", "Mo", "P", "P", "P", "P", "Mo", "Mo", "Mo", "Mo"], "cartesian_positions_angstrom": [[-0.002, 8.194, -16.986], [-0.002, 2.968, -16.986], [1.617, 5.558, -16.983], [-1.622, 5.558, -16.983], [-0.002, 6.407, -15.345], [-0.002, 1.181, -15.345], [1.617, 3.802, -15.32], [-1.622, 3.802, -15.32], [-1.622, 5.568, -13.802], [1.617, 5.568, -13.802], [-0.002, 8.144, -13.696], [-0.002, 2.918, -13.696], [-1.617, 5.715, -12.201], [1.622, 5.715, -12.201], [-1.621, 7.796, -12.018], [1.618, 7.796, -12.018], [-1.618, 5.102, -10.253], [1.62, 5.102, -10.253], [-1.619, 3.134, -10.215], [1.62, 3.134, -10.215], [0.001, 0.53, -9.394], [0.001, 5.756, -9.394], [0.0, 2.496, -9.256], [0.0, 7.722, -9.256], [0.0, 10.399, -7.447], [0.0, 5.173, -7.447], [0.001, 3.196, -7.464], [0.001, 8.422, -7.464], [-1.619, 5.826, -6.566], [1.62, 5.826, -6.566], [1.62, 7.802, -6.501], [-1.619, 7.802, -6.502], [1.619, 5.228, -4.649], [1.62, 3.249, -4.681], [-1.62, 5.228, -4.649], [-1.619, 3.249, -4.681], [0.0, 2.62, -3.74], [0.0, 0.64, -3.74], [0.0, 7.846, -3.74], [0.0, 5.866, -3.74], [0.0, 0.008, -1.87], [0.0, 8.479, -1.87], [0.0, 5.233, -1.87], [0.0, 3.253, -1.87], [1.619, 2.62, -0.935], [-1.619, 5.866, -0.935], [-1.619, 2.62, -0.935], [1.619, 5.866, -0.935], [-1.619, 5.233, 0.935], [-1.619, 3.253, 0.935], [1.619, 5.233, 0.935], [1.619, 3.253, 0.935], [0.0, 7.846, 1.87], [0.0, 5.866, 1.87], [0.0, 2.62, 1.87], [0.0, 0.64, 1.87], [0.0, 5.233, 3.74], [0.0, 3.253, 3.74], [0.0, 0.008, 3.74], [0.0, 8.479, 3.74], [-1.62, 2.617, 4.65], [1.619, 5.863, 4.68], [1.619, 2.617, 4.65], [-1.62, 5.863, 4.68], [-1.62, 5.195, 6.502], [1.619, 5.195, 6.502], [-1.618, 3.219, 6.565], [1.62, 3.219, 6.565], [-0.001, 5.817, 7.463], [-0.001, 0.592, 7.463], [0.001, 2.569, 7.448], [0.001, 7.795, 7.448], [-0.0, 5.121, 9.257], [-0.0, 10.346, 9.257], [0.002, 3.155, 9.392], [0.002, 8.38, 9.392], [1.619, 5.76, 10.216], [-1.62, 5.76, 10.216], [1.621, 7.728, 10.253], [-1.618, 7.728, 10.253], [-1.61, 5.2, 12.019], [1.629, 5.2, 12.019], [-1.614, 3.114, 12.201], [1.625, 3.114, 12.201], [0.004, 5.537, 13.7], [0.004, 0.312, 13.7], [-1.617, 2.964, 13.802], [1.622, 2.964, 13.802], [1.621, 6.424, 15.32], [-1.618, 6.424, 15.32], [0.003, 3.8, 15.344], [0.003, 9.026, 15.344], [-1.617, 2.949, 16.983], [1.622, 2.949, 16.983], [0.002, 5.586, 16.986], [0.002, 0.36, 16.986], [0.003, 3.8, 18.605], [1.622, 6.41, 18.621], [-1.616, 6.41, 18.621], [0.003, 9.025, 18.605], [0.003, 5.562, 20.238], [-1.616, 2.964, 20.238], [1.623, 2.964, 20.238], [0.003, 0.336, 20.238], [0.003, 3.798, 21.873], [1.623, 6.408, 21.859], [-1.616, 6.408, 21.859], [0.003, 9.024, 21.873]]}, "structure_relaxed_in_r2scan": {"lattice_angstrom": [[3.239, 5.226, 0.0], [-3.239, 5.226, 0.0], [0.004, -2.611, 40.468]], "species": ["P", "P", "P", "P", "Mo", "Mo", "Mo", "Mo", "P", "P", "P", "P", "O", "O", "Zn", "Zn", "Zn", "Zn", "O", "O", "O", "O", "Zn", "Zn", "Zn", "Zn", "O", "O", "O", "O", "Zn", "Zn", "Zn", "O", "Zn", "O", "Zn", "O", "Zn", "O", "Zn", "O", "Zn", "O", "Zn", "O", "Zn", "O", "Zn", "O", "Zn", "O", "Zn", "O", "Zn", "O", "Zn", "O", "Zn", "O", "Zn", "O", "Zn", "O", "Zn", "Zn", "O", "O", "O", "O", "Zn", "Zn", "Zn", "Zn", "O", "O", "O", "O", "Zn", "Zn", "Zn", "Zn", "O", "O", "P", "P", "P", "P", "Mo", "Mo", "Mo", "Mo", "P", "P", "P", "P", "Mo", "Mo", "Mo", "Mo", "P", "P", "P", "P", "Mo", "Mo", "Mo", "Mo"], "cartesian_positions_angstrom": [[-0.001, 8.206, -16.975], [-0.001, 2.98, -16.975], [1.618, 5.559, -16.973], [-1.621, 5.559, -16.973], [-0.001, 6.407, -15.351], [-0.001, 1.182, -15.351], [1.618, 3.79, -15.343], [-1.621, 3.79, -15.343], [-1.62, 5.571, -13.807], [1.618, 5.571, -13.807], [-0.001, 8.152, -13.709], [-0.001, 2.926, -13.709], [-1.62, 5.736, -12.212], [1.619, 5.736, -12.212], [-1.621, 7.81, -12.022], [1.618, 7.81, -12.022], [-1.619, 5.113, -10.288], [1.62, 5.113, -10.288], [-1.62, 3.146, -10.211], [1.619, 3.146, -10.211], [0.0, 0.538, -9.401], [0.0, 5.764, -9.401], [-0.0, 2.505, -9.263], [-0.0, 7.731, -9.263], [0.0, 10.402, -7.47], [0.0, 5.176, -7.47], [0.0, 3.201, -7.456], [0.0, 8.427, -7.456], [-1.619, 5.827, -6.568], [1.62, 5.827, -6.568], [1.62, 7.804, -6.504], [-1.619, 7.804, -6.504], [1.619, 5.229, -4.662], [1.619, 3.25, -4.672], [-1.619, 5.229, -4.662], [-1.619, 3.25, -4.672], [0.0, 2.62, -3.74], [0.0, 0.64, -3.74], [0.0, 7.846, -3.74], [0.0, 5.866, -3.74], [0.0, 0.008, -1.87], [0.0, 8.479, -1.87], [0.0, 5.233, -1.87], [0.0, 3.253, -1.87], [1.619, 2.62, -0.935], [-1.619, 5.866, -0.935], [-1.619, 2.62, -0.935], [1.619, 5.866, -0.935], [-1.619, 5.233, 0.935], [-1.619, 3.253, 0.935], [1.619, 5.233, 0.935], [1.619, 3.253, 0.935], [0.0, 7.846, 1.87], [0.0, 5.866, 1.87], [0.0, 2.62, 1.87], [0.0, 0.64, 1.87], [0.0, 5.233, 3.74], [0.0, 3.253, 3.74], [0.0, 0.008, 3.74], [0.0, 8.479, 3.74], [-1.619, 2.617, 4.662], [1.619, 5.864, 4.672], [1.619, 2.617, 4.662], [-1.619, 5.864, 4.672], [-1.619, 5.196, 6.505], [1.62, 5.196, 6.505], [-1.619, 3.218, 6.567], [1.62, 3.218, 6.567], [0.0, 5.82, 7.455], [0.0, 0.594, 7.455], [0.001, 2.569, 7.47], [0.001, 7.795, 7.47], [0.001, 5.125, 9.263], [0.001, 10.351, 9.263], [0.001, 3.158, 9.399], [0.001, 8.384, 9.399], [1.62, 5.766, 10.211], [-1.618, 5.766, 10.211], [1.62, 7.734, 10.287], [-1.618, 7.734, 10.287], [-1.615, 5.204, 12.022], [1.624, 5.204, 12.022], [-1.616, 3.129, 12.212], [1.623, 3.129, 12.212], [0.003, 5.543, 13.709], [0.003, 0.317, 13.709], [-1.616, 2.963, 13.806], [1.623, 2.963, 13.806], [1.623, 6.406, 15.343], [-1.616, 6.406, 15.343], [0.003, 3.798, 15.351], [0.003, 9.023, 15.351], [-1.616, 2.95, 16.973], [1.623, 2.95, 16.973], [0.003, 5.595, 16.975], [0.003, 0.37, 16.975], [0.003, 3.796, 18.607], [1.623, 6.405, 18.61], [-1.616, 6.405, 18.61], [0.003, 9.022, 18.607], [0.003, 5.586, 20.234], [-1.616, 2.986, 20.234], [1.623, 2.986, 20.234], [0.003, 0.36, 20.234], [0.003, 3.796, 21.86], [1.623, 6.404, 21.856], [-1.616, 6.404, 21.856], [0.003, 9.021, 21.86]]}}, {"contact_face": "(10-11)", "contact_strains_percent": [2.9, -4.1], "area_angstrom2": 67.7, "formula": "Mo30O60P35Zn60", "electron_barrier_eV": 0.08, "hole_barrier_eV": 2.42, "interface_energy_J_per_m2": 1.92, "rough_electron_barriers_at_the_semiconductors_upper_and_lower_faces_from_the_field_in_its_middle_eV": [0.49, -0.33], "k_mesh": [4, 4, 1], "largest_force_eV_per_angstrom": 0.064, "relaxation_settled": true, "thickest_mixed_layer_angstrom": 0.0, "contact_atoms": 65, "contact_atoms_over_3.6_angstrom_from_the_semiconductors": 40, "structure_from_the_learned_potential": {"lattice_angstrom": [[6.478, 0.0, 0.0], [0.0, 10.451, 0.0], [-2.614, -3.552, 35.49]], "species": ["P", "P", "P", "P", "P", "Mo", "Mo", "Mo", "Mo", "Mo", "P", "P", "P", "P", "P", "Zn", "Zn", "Zn", "O", "Zn", "O", "O", "O", "O", "Zn", "O", "Zn", "O", "O", "Zn", "Zn", "Zn", "O", "O", "O", "Zn", "O", "Zn", "Zn", "Zn", "O", "Zn", "O", "Zn", "O", "Zn", "O", "Zn", "O", "Zn", "O", "Zn", "O", "Zn", "O", "Zn", "O", "Zn", "O", "Zn", "O", "Zn", "O", "Zn", "O", "Zn", "O", "Zn", "O", "Zn", "O", "Zn", "O", "Zn", "O", "Zn", "O", "Zn", "O", "Zn", "O", "Zn", "O", "Zn", "O", "Zn", "O", "Zn", "O", "Zn", "O", "Zn", "O", "Zn", "O", "Zn", "O", "Zn", "O", "Zn", "O", "Zn", "O", "Zn", "Zn", "Zn", "Zn", "O", "O", "O", "O", "O", "O", "Zn", "Zn", "Zn", "O", "Zn", "O", "O", "O", "Zn", "Zn", "Zn", "O", "O", "Zn", "O", "Zn", "O", "Zn", "Zn", "Zn", "O", "O", "P", "P", "P", "P", "P", "Mo", "Mo", "Mo", "Mo", "Mo", "P", "P", "P", "P", "P", "Mo", "Mo", "Mo", "Mo", "Mo", "P", "P", "P", "P", "P", "Mo", "Mo", "Mo", "Mo", "Mo", "P", "P", "P", "P", "P", "Mo", "Mo", "Mo", "Mo", "Mo", "P", "P", "P", "P", "P", "Mo", "Mo", "Mo", "Mo", "Mo"], "cartesian_positions_angstrom": [[3.984, 3.671, -12.546], [0.114, 1.602, -12.49], [1.383, 5.777, -12.409], [5.262, 7.866, -12.438], [2.655, 9.938, -12.386], [3.786, 6.054, -12.259], [5.041, 10.297, -12.247], [2.519, 1.867, -12.235], [6.378, 3.986, -12.233], [1.175, 8.15, -12.092], [1.448, 3.191, -10.498], [5.051, 5.015, -10.421], [2.839, 7.233, -10.372], [4.124, 1.256, -10.366], [6.255, 9.524, -10.326], [3.497, 3.547, -9.457], [4.062, 8.828, -9.357], [6.215, 2.179, -9.35], [0.321, 0.182, -9.282], [0.387, 7.492, -9.287], [3.476, 0.277, -9.247], [5.773, 5.872, -9.244], [2.188, 6.391, -9.13], [6.382, 3.134, -7.588], [3.082, 5.391, -7.48], [3.218, 3.366, -7.52], [6.348, 5.104, -7.447], [0.111, 8.314, -7.477], [3.391, 8.564, -7.418], [0.06, 10.287, -7.329], [3.25, 0.075, -7.268], [1.582, 2.664, -6.618], [4.742, 5.826, -6.545], [4.946, 0.65, -6.513], [1.452, 5.819, -6.514], [1.769, 7.807, -6.551], [1.611, 0.679, -6.497], [4.79, 2.634, -6.537], [4.944, 7.789, -6.507], [4.863, -0.001, -4.632], [4.871, 8.474, -4.67], [4.852, 5.228, -4.65], [4.856, 3.249, -4.685], [1.616, 0.001, -4.624], [1.632, 8.472, -4.698], [1.614, 5.209, -4.639], [1.616, 3.232, -4.72], [3.239, 7.846, -3.74], [3.239, 5.866, -3.74], [3.239, 2.62, -3.74], [3.239, 0.64, -3.74], [6.478, 7.846, -3.74], [6.478, 5.866, -3.74], [6.478, 2.62, -3.74], [6.478, 0.64, -3.74], [6.478, 0.008, -1.87], [6.478, 8.479, -1.87], [6.478, 5.233, -1.87], [6.478, 3.253, -1.87], [3.239, 0.008, -1.87], [3.239, 8.479, -1.87], [3.239, 5.233, -1.87], [3.239, 3.253, -1.87], [4.858, 7.846, -0.935], [4.858, 5.866, -0.935], [4.858, 2.62, -0.935], [4.858, 0.64, -0.935], [1.619, 7.846, -0.935], [1.619, 5.866, -0.935], [1.619, 2.62, -0.935], [1.619, 0.64, -0.935], [1.619, 0.008, 0.935], [1.619, 8.479, 0.935], [1.619, 5.233, 0.935], [1.619, 3.253, 0.935], [4.858, 0.008, 0.935], [4.858, 8.479, 0.935], [4.858, 5.233, 0.935], [4.858, 3.253, 0.935], [6.478, 7.846, 1.87], [6.478, 5.866, 1.87], [6.478, 2.62, 1.87], [6.478, 0.64, 1.87], [3.239, 7.846, 1.87], [3.239, 5.866, 1.87], [3.239, 2.62, 1.87], [3.239, 0.64, 1.87], [3.239, 0.008, 3.74], [3.239, 8.479, 3.74], [3.239, 5.233, 3.74], [3.239, 3.253, 3.74], [6.478, 0.008, 3.74], [6.478, 8.479, 3.74], [6.478, 5.233, 3.74], [6.478, 3.253, 3.74], [1.619, 7.842, 4.649], [1.614, 5.858, 4.699], [1.618, 2.62, 4.671], [1.622, 0.641, 4.674], [4.858, 7.833, 4.639], [4.859, 5.855, 4.683], [4.859, 2.627, 4.671], [4.86, 0.651, 4.638], [4.891, 10.433, 6.477], [4.848, 5.229, 6.542], [1.579, 5.225, 6.564], [1.65, 10.477, 6.553], [1.622, 8.483, 6.517], [4.874, 8.45, 6.511], [4.855, 3.257, 6.55], [1.608, 3.249, 6.56], [6.469, 0.652, 7.417], [3.313, 0.629, 7.429], [3.239, 7.843, 7.402], [0.019, 7.812, 7.407], [3.233, 2.594, 7.452], [3.219, 5.862, 7.48], [6.467, 2.624, 7.486], [6.441, 5.833, 7.569], [0.01, 8.484, 9.26], [3.269, 8.514, 9.26], [0.052, 10.478, 9.282], [3.252, 5.196, 9.304], [3.381, 0.054, 9.327], [3.248, 3.241, 9.346], [6.42, 3.269, 9.396], [6.314, 5.239, 9.455], [1.702, 0.729, 9.892], [4.854, 7.887, 10.125], [1.601, 5.883, 10.241], [1.607, 2.599, 10.281], [4.828, 2.508, 10.309], [1.643, 8.163, 10.303], [4.692, 5.942, 10.402], [5.0, 0.538, 10.432], [1.788, 5.871, 11.939], [5.724, 8.02, 12.39], [4.456, 3.727, 12.406], [2.973, 10.011, 12.409], [0.538, 1.708, 12.436], [4.201, 6.107, 12.646], [5.363, 10.414, 12.697], [0.373, 4.076, 12.82], [2.885, 1.916, 12.895], [1.597, 8.149, 12.899], [5.866, 5.558, 14.419], [0.639, 9.754, 14.438], [3.286, 7.564, 14.46], [1.981, 3.482, 14.489], [4.562, 1.348, 14.5], [5.646, 7.935, 14.841], [4.379, 3.749, 14.867], [0.473, 1.666, 14.88], [3.067, 9.995, 14.876], [1.782, 5.833, 14.913], [3.448, 5.246, 16.604], [2.158, 1.066, 16.598], [0.865, 7.342, 16.588], [6.039, 3.172, 16.61], [4.745, 9.428, 16.597], [3.26, 7.624, 16.971], [1.952, 3.44, 16.974], [0.651, 9.719, 16.952], [5.833, 5.546, 16.955], [4.544, 1.354, 16.972], [4.917, 7.024, 18.718], [3.624, 2.852, 18.727], [2.328, 9.12, 18.697], [1.028, 4.946, 18.724], [6.216, 0.764, 18.712], [4.716, 9.407, 19.07], [3.422, 5.217, 19.087], [2.129, 1.045, 19.066], [0.827, 7.32, 19.064], [6.004, 3.145, 19.083], [6.392, 8.813, 20.804], [5.097, 4.636, 20.888], [3.804, 0.462, 20.807], [2.5, 6.723, 20.799], [1.207, 2.556, 20.791], [6.188, 0.75, 21.177], [4.888, 7.012, 21.198], [3.598, 2.833, 21.21], [2.31, 9.1, 21.167], [1.004, 4.927, 21.211]]}, "structure_relaxed_in_r2scan": {"lattice_angstrom": [[6.478, 0.0, 0.0], [0.0, 10.451, 0.0], [-2.739, -3.594, 35.447]], "species": ["P", "P", "P", "P", "P", "Mo", "Mo", "Mo", "Mo", "Mo", "P", "P", "P", "P", "P", "Zn", "Zn", "Zn", "O", "Zn", "O", "O", "O", "O", "Zn", "O", "Zn", "O", "O", "Zn", "Zn", "Zn", "O", "O", "O", "Zn", "O", "Zn", "Zn", "Zn", "O", "Zn", "O", "Zn", "O", "Zn", "O", "Zn", "O", "Zn", "O", "Zn", "O", "Zn", "O", "Zn", "O", "Zn", "O", "Zn", "O", "Zn", "O", "Zn", "O", "Zn", "O", "Zn", "O", "Zn", "O", "Zn", "O", "Zn", "O", "Zn", "O", "Zn", "O", "Zn", "O", "Zn", "O", "Zn", "O", "Zn", "O", "Zn", "O", "Zn", "O", "Zn", "O", "Zn", "O", "Zn", "O", "Zn", "O", "Zn", "O", "Zn", "O", "Zn", "Zn", "Zn", "Zn", "O", "O", "O", "O", "O", "O", "Zn", "Zn", "Zn", "O", "Zn", "O", "O", "O", "Zn", "Zn", "Zn", "O", "O", "Zn", "O", "Zn", "O", "Zn", "Zn", "Zn", "O", "O", "P", "P", "P", "P", "P", "Mo", "Mo", "Mo", "Mo", "Mo", "P", "P", "P", "P", "P", "Mo", "Mo", "Mo", "Mo", "Mo", "P", "P", "P", "P", "P", "Mo", "Mo", "Mo", "Mo", "Mo", "P", "P", "P", "P", "P", "Mo", "Mo", "Mo", "Mo", "Mo", "P", "P", "P", "P", "P", "Mo", "Mo", "Mo", "Mo", "Mo"], "cartesian_positions_angstrom": [[4.035, 3.708, -12.55], [0.198, 1.589, -12.528], [1.45, 5.745, -12.389], [5.344, 7.887, -12.447], [2.704, 9.951, -12.43], [3.845, 6.077, -12.245], [5.094, 10.311, -12.212], [2.574, 1.901, -12.22], [6.408, 3.968, -12.184], [1.259, 8.141, -12.047], [1.467, 3.166, -10.498], [5.069, 5.024, -10.41], [2.858, 7.181, -10.376], [4.146, 1.253, -10.366], [6.445, 9.612, -10.434], [3.497, 3.514, -9.429], [3.989, 8.842, -9.379], [6.098, 2.297, -9.362], [0.406, 0.175, -9.29], [0.364, 7.502, -9.36], [3.527, 0.283, -9.228], [5.759, 5.881, -9.215], [2.191, 6.39, -9.119], [6.385, 3.166, -7.571], [3.073, 5.396, -7.512], [3.223, 3.375, -7.464], [6.344, 5.137, -7.451], [0.069, 8.327, -7.52], [3.346, 8.592, -7.395], [0.057, 10.297, -7.369], [3.245, 0.1, -7.269], [1.575, 2.675, -6.624], [4.724, 5.841, -6.538], [4.956, 0.66, -6.514], [1.45, 5.834, -6.508], [1.725, 7.82, -6.574], [1.598, 0.69, -6.496], [4.799, 2.645, -6.525], [4.913, 7.803, -6.534], [4.865, -0.004, -4.646], [4.87, 8.472, -4.67], [4.85, 5.235, -4.663], [4.858, 3.255, -4.664], [1.615, 0.001, -4.638], [1.625, 8.473, -4.694], [1.616, 5.211, -4.65], [1.615, 3.234, -4.707], [3.239, 7.846, -3.74], [3.239, 5.866, -3.74], [3.239, 2.62, -3.74], [3.239, 0.64, -3.74], [6.478, 7.846, -3.74], [6.478, 5.866, -3.74], [6.478, 2.62, -3.74], [6.478, 0.64, -3.74], [6.478, 0.008, -1.87], [6.478, 8.479, -1.87], [6.478, 5.233, -1.87], [6.478, 3.253, -1.87], [3.239, 0.008, -1.87], [3.239, 8.479, -1.87], [3.239, 5.233, -1.87], [3.239, 3.253, -1.87], [4.858, 7.846, -0.935], [4.858, 5.866, -0.935], [4.858, 2.62, -0.935], [4.858, 0.64, -0.935], [1.619, 7.846, -0.935], [1.619, 5.866, -0.935], [1.619, 2.62, -0.935], [1.619, 0.64, -0.935], [1.619, 0.008, 0.935], [1.619, 8.479, 0.935], [1.619, 5.233, 0.935], [1.619, 3.253, 0.935], [4.858, 0.008, 0.935], [4.858, 8.479, 0.935], [4.858, 5.233, 0.935], [4.858, 3.253, 0.935], [6.478, 7.846, 1.87], [6.478, 5.866, 1.87], [6.478, 2.62, 1.87], [6.478, 0.64, 1.87], [3.239, 7.846, 1.87], [3.239, 5.866, 1.87], [3.239, 2.62, 1.87], [3.239, 0.64, 1.87], [3.239, 0.008, 3.74], [3.239, 8.479, 3.74], [3.239, 5.233, 3.74], [3.239, 3.253, 3.74], [6.478, 0.008, 3.74], [6.478, 8.479, 3.74], [6.478, 5.233, 3.74], [6.478, 3.253, 3.74], [1.619, 7.841, 4.662], [1.614, 5.856, 4.694], [1.617, 2.618, 4.687], [1.622, 0.638, 4.669], [4.859, 7.828, 4.647], [4.859, 5.851, 4.679], [4.859, 2.625, 4.686], [4.861, 0.649, 4.629], [4.897, 10.431, 6.483], [4.854, 5.226, 6.558], [1.583, 5.22, 6.577], [1.646, 10.483, 6.568], [1.618, 8.487, 6.513], [4.873, 8.449, 6.502], [4.858, 3.257, 6.549], [1.607, 3.246, 6.561], [6.465, 0.65, 7.419], [3.317, 0.63, 7.411], [3.237, 7.845, 7.411], [0.016, 7.818, 7.424], [3.235, 2.592, 7.476], [3.222, 5.864, 7.476], [6.466, 2.619, 7.518], [6.449, 5.837, 7.568], [0.003, 8.483, 9.262], [3.26, 8.519, 9.251], [0.069, 10.474, 9.317], [3.252, 5.208, 9.324], [3.373, 0.05, 9.332], [3.258, 3.255, 9.342], [6.408, 3.279, 9.402], [6.339, 5.249, 9.48], [1.712, 0.781, 9.849], [4.841, 7.888, 10.134], [1.614, 5.894, 10.266], [1.616, 2.638, 10.296], [4.824, 2.501, 10.331], [1.642, 8.123, 10.3], [4.708, 5.957, 10.387], [4.996, 0.534, 10.411], [1.794, 5.898, 11.988], [5.734, 8.074, 12.384], [4.458, 3.775, 12.403], [2.997, 10.053, 12.391], [0.551, 1.708, 12.439], [4.208, 6.14, 12.671], [5.371, 10.434, 12.73], [0.368, 4.063, 12.82], [2.869, 1.959, 12.873], [1.585, 8.185, 12.882], [5.891, 5.594, 14.4], [0.661, 9.786, 14.446], [3.289, 7.624, 14.442], [1.984, 3.502, 14.485], [4.566, 1.408, 14.492], [5.632, 7.976, 14.816], [4.364, 3.803, 14.856], [0.464, 1.691, 14.869], [3.076, 10.038, 14.849], [1.812, 5.865, 14.848], [3.436, 5.274, 16.589], [2.148, 1.076, 16.58], [0.867, 7.354, 16.553], [6.029, 3.191, 16.585], [4.735, 9.448, 16.582], [3.242, 7.644, 16.951], [1.938, 3.45, 16.963], [0.631, 9.734, 16.945], [5.823, 5.562, 16.937], [4.522, 1.375, 16.96], [4.908, 7.029, 18.694], [3.606, 2.854, 18.718], [2.315, 9.124, 18.688], [1.015, 4.944, 18.692], [6.195, 0.768, 18.688], [4.692, 9.41, 19.047], [3.397, 5.221, 19.066], [2.1, 1.051, 19.05], [0.808, 7.318, 19.03], [5.979, 3.148, 19.061], [6.368, 8.815, 20.744], [5.065, 4.618, 20.845], [3.765, 0.446, 20.773], [2.468, 6.721, 20.75], [1.177, 2.555, 20.741], [6.137, 0.746, 21.154], [4.852, 7.0, 21.166], [3.561, 2.812, 21.208], [2.26, 9.083, 21.147], [0.962, 4.917, 21.183]]}}], "notes_on_the_results": {"notes": ["at electron barriers under 0.37 eV the Fermi level is inside r²SCAN's own conduction band, whose electrons may hold the barrier up", "the search could add or remove atoms at the chemical potentials given, as if from a reservoir, and the interface energy includes what that gained; had the two crystals been their only source, with pure elements left over, the same cells would give 2.11 J/m², or less if those elements reacted in turn"]}, "run_times": ["structure search with the learned potential PET-MAD, 7 runs (92 to 185 atoms): 372 to 747 s each on 16 vCPUs (AMD EPYC).", "r²SCAN relaxation in our DFT code, 4 runs (104 to 185 atoms): 32 to 187 s each on 16 vCPUs (AMD EPYC).", "r²SCAN single point in our DFT code (108 atoms): 293 s on 16 vCPUs (AMD EPYC).", "r²SCAN single point in our DFT code, 3 runs (104 to 185 atoms): 72 to 187 s each on 16 vCPUs (AMD EPYC)."]}